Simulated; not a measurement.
{"material": "amorphous SiO₂/largely crystalline HfO₂ with an oxide layer of Mo, at 3.6×10¹⁴ cations/cm²", "family": "thinner and thicker dipole layers between amorphous silica and largely crystalline hafnia", "design": {"dopant": "Mo", "codopant": null, "share": 50, "cations": 4}, "added_cations_1e14_per_cm2": {"Mo": 3.63}, "method": "Learned potentials made this structure. NEP89 quenched the two films, and PET-MAD relaxed them, and then, with every mass set to 25 u, melted the middle of the stack at 5000 K, held it at 3200 K for 4.5 ps, cooled it to 1400 K in 9 ps and then to 100 K, and relaxed it. r²SCAN at 500 eV (PAW, Γ point, dipole correction) then relaxed it for up to 12 steps, towards 0.12 eV/Å. Atoms tagged 0 stayed where the potentials put them, and those tagged 2 moved as one body. The undoped stacks' and crystalline oxides' values were calculated beforehand in the DFT code, with the same PAW files. A threshold shift is the vacuum step of a blank, which is the same stack with a layer of HfO₂, less this stack's. The blank's layer has as many cations as this one. What HSE06 adds to the blank is taken from a blank with eight. No cell was tested for whether bonds still join the silica to the hafnia.", "check_against_measurements": "At this dose the method failed its check. With La, Al and Y, mean shifts from the blank were 0.165 V off, where predicting no shift gives 0.166, though the three came out in the measured order. From the stack with no layer, which wasn't the check's zero, they were 0.05 V off. The measured values were interpolated or scaled from other doses, and the other elements and quantities are unchecked at this one. No measured shift was compared for Mo.", "limits": "There is no silicon channel, gate metal or fixed charge, and the layer was put at the interface by hand. The potentials have no explicit long-range electrostatics. PET-MAD's energies favour large dipoles more than r²SCAN's do, so it probably exaggerates differences between layers. The slab's free faces can set its gap. The melt's height is fixed by an assumed volume for each oxide, which the added thickness mostly repeats.", "note": "This is one small glass. Its step scatters from glass to glass by 0.6 to 1.2 V, depending on the layer, so only the mean of many is a prediction. A state's shares are as the DFT code divides it among the atoms, and another division would give other shares.", "zero_of_the_shifts": "The blank only adds HfO₂ to HfO₂, which should shift nothing, yet its vacuum step lies 0.21 ± 0.05 V from that of the stack with no layer, for an unknown cause. So the zero of these shifts is unsure by about that much, and those from the blank were mostly more negative than the measured ones. This layer's mean shift is negative from the blank and positive from the stack with no layer, so the calculation doesn't show which way it moves a threshold.", "r2SCAN": {"vacuum_step_hafnia_less_silica_eV": -1.647, "slab_gap_eV": 2.124, "highest_filled_state_shares": {"Si": 0.06, "O": 0.94, "Hf": 0.0, "Mo": 0.0}, "lowest_empty_state_shares": {"Si": 0.0, "O": 0.37, "Hf": 0.04, "Mo": 0.59}, "threshold_shift_V": 0.301, "largest_force_left_eV_per_angstrom": 0.307, "dopants": {"Mo": {"effective_coordination_number": 3.67, "oxygen_bond_angstrom": 1.784, "share_of_its_oxygens_on_Si": 0.0, "share_of_its_oxygens_on_Hf": 0.71}}, "Si_O_Si_bridges": 46, "oxygens_on_one_Si": 3, "O_O_bonds": 0}, "structure_from_the_learned_potentials": {"cell_angstrom": [10.5, 10.5, 29.0], "elements": "Si O Si O O Si Si O Si O O O O Si O Si O O O O Si O Si O O Si Si Si O O O O Si O O Si O O O Si O O O Si O Si O O O O O O O Si Si O O O O O O O Si Si Si O Si O O Si O O Hf Hf Hf Hf Hf O O O Hf Hf O Hf Hf O O O O O O Hf O O O O O O Hf Hf O Hf O O O O O O Hf O O O Hf O Hf O Hf Hf O O O O O Hf O Hf O O O O O Hf Hf O Hf Hf O O O O O O O O O O O O O O O O O Mo Mo Mo O O Mo O", "tags": "1111001010010000000001011110000101010010101000101011001100011111111100112221222221112211211212121111121211121212221211212212121212211221211121221111111111111111", "positions_angstrom": [[7.002, 4.741, 9.272], [4.866, 2.444, 12.009], [1.126, 0.796, 12.995], [9.223, 8.637, 14.966], [0.617, 8.298, 5.931], [5.634, 7.336, 8.611], [5.27, 3.997, 11.635], [6.863, 6.361, 9.061], [9.793, 9.037, 13.467], [8.092, 10.269, 8.007], [0.619, 5.64, 6.066], [5.052, 8.021, 9.935], [3.835, 1.949, 5.441], [0.667, 4.243, 6.897], [4.625, 6.351, 7.785], [8.202, 0.136, 6.413], [4.425, 3.103, 7.682], [7.179, 9.641, 5.601], [0.771, 4.534, 8.495], [8.822, 2.155, 8.641], [4.677, 1.736, 8.52], [5.638, 4.175, 10.021], [8.435, 2.931, 7.274], [2.696, 9.148, 9.689], [6.653, 4.398, 12.415], [2.876, 6.075, 11.654], [3.92, 1.233, 11.428], [1.352, 7.004, 6.527], [7.817, 1.752, 6.29], [5.42, 7.312, 5.439], [9.778, 3.491, 6.574], [0.777, 9.752, 13.44], [3.579, 0.453, 6.084], [8.402, 2.483, 12.33], [2.006, 3.444, 6.464], [3.887, 8.768, 10.762], [9.753, 10.49, 5.932], [1.272, 7.04, 8.16], [3.35, 7.64, 11.811], [5.799, 8.831, 6.005], [4.45, 10.167, 11.38], [2.869, 7.014, 5.978], [2.577, 1.106, 12.328], [7.788, 0.97, 9.056], [6.238, 1.427, 8.844], [0.658, 9.84, 6.428], [8.187, 4.342, 10.308], [2.009, 0.063, 5.874], [10.452, 6.252, 10.389], [0.725, 9.852, 8.038], [8.124, 0.588, 10.57], [8.77, 10.209, 12.909], [3.978, 0.544, 7.662], [3.627, 3.347, 6.286], [10.392, 6.228, 12.037], [0.108, 9.179, 10.597], [5.976, 8.555, 7.598], [4.214, 4.76, 5.687], [7.401, 4.099, 7.797], [1.457, 5.88, 12.446], [9.851, 7.598, 12.691], [3.768, 1.714, 9.877], [8.184, 4.05, 11.923], [1.104, 5.879, 9.326], [8.956, 0.99, 11.906], [4.055, 5.021, 12.039], [1.114, 9.275, 9.471], [9.364, 5.029, 12.488], [4.566, 9.791, 5.523], [4.319, 6.324, 6.183], [0.062, 1.258, 11.847], [2.527, 5.788, 10.079], [6.913, 4.41, 22.029], [9.5, 2.656, 23.128], [4.25, 9.659, 23.12], [10.33, 9.66, 19.403], [9.502, 9.656, 23.125], [8.353, 0.91, 23.553], [5.504, 6.157, 21.544], [2.782, 6.158, 21.74], [1.666, 4.409, 22.031], [5.625, 6.03, 19.426], [6.722, 4.273, 19.893], [5.212, 2.778, 19.464], [9.499, 6.155, 23.127], [5.544, 4.412, 23.504], [1.212, 9.676, 17.881], [1.492, 4.225, 19.753], [0.294, 7.911, 23.494], [6.244, 7.966, 19.816], [4.254, 3.236, 15.242], [1.666, 7.91, 22.024], [1.356, 6.207, 17.968], [8.352, 4.409, 23.555], [3.785, 0.496, 16.452], [0.293, 4.405, 23.501], [5.4, 4.657, 17.748], [1.355, 0.909, 19.922], [2.453, 8.017, 18.11], [10.342, 2.799, 19.426], [8.876, 1.182, 16.107], [6.915, 7.904, 22.025], [3.83, 6.566, 18.606], [2.779, 2.661, 21.744], [6.724, 0.96, 19.815], [3.68, 9.435, 18.697], [9.335, 0.973, 19.352], [0.255, 2.651, 21.546], [2.626, 0.838, 18.378], [8.034, 6.155, 21.734], [4.165, 4.425, 19.958], [5.501, 2.667, 21.544], [6.917, 0.909, 22.026], [2.779, 9.66, 21.732], [10.372, 6.285, 19.491], [5.542, 0.911, 23.492], [8.429, 8.02, 16.626], [5.473, 9.851, 19.469], [8.353, 7.902, 23.553], [8.787, 9.543, 17.802], [8.029, 2.661, 21.739], [3.103, 7.913, 23.551], [9.475, 4.574, 19.647], [4.25, 2.661, 23.13], [1.438, 7.919, 19.894], [1.664, 0.909, 22.026], [0.878, 2.2, 17.667], [3.103, 0.908, 23.551], [9.699, 6.492, 17.029], [0.252, 9.66, 21.54], [5.544, 7.91, 23.497], [7.908, 0.958, 17.839], [10.431, 2.279, 15.892], [3.102, 4.412, 23.561], [4.252, 6.16, 23.13], [2.906, 4.664, 18.389], [5.502, 9.655, 21.537], [6.445, 8.028, 16.17], [1.112, 6.728, 14.992], [2.122, 4.555, 16.406], [0.259, 6.154, 21.547], [10.126, 4.226, 15.441], [0.293, 0.904, 23.5], [8.026, 9.656, 21.743], [5.015, 9.475, 14.385], [4.166, 1.03, 19.73], [8.63, 3.047, 17.924], [6.261, 2.395, 17.571], [9.35, 7.912, 19.647], [7.42, 6.109, 18.1], [6.119, 10.208, 17.508], [6.06, 1.278, 15.097], [0.965, 1.653, 14.373], [5.04, 9.205, 16.028], [7.265, 4.381, 17.531], [0.651, 5.573, 16.115], [3.595, 8.208, 16.315], [7.453, 4.487, 15.871], [4.922, 1.987, 16.135], [3.577, 2.701, 17.996]]}, "structure_after_r2SCAN": {"cell_angstrom": [10.5, 10.5, 29.0], "elements": "Si O Si O O Si Si O Si O O O O Si O Si O O O O Si O Si O O Si Si Si O O O O Si O O Si O O O Si O O O Si O Si O O O O O O O Si Si O O O O O O O Si Si Si O Si O O Si O O Hf Hf Hf Hf Hf O O O Hf Hf O Hf Hf O O O O O O Hf O O O O O O Hf Hf O Hf O O O O O O Hf O O O Hf O Hf O Hf Hf O O O O O Hf O Hf O O O O O Hf Hf O Hf Hf O O O O O O O O O O O O O O O O O Mo Mo Mo O O Mo O", "tags": "1111001010010000000001011110000101010010101000101011001100011111111100112221222221112211211212121111121211121212221211212212121212211221211121221111111111111111", "positions_angstrom": [[7.013, 4.748, 9.262], [4.94, 2.447, 11.996], [1.209, 0.958, 12.872], [9.49, 8.871, 15.02], [0.617, 8.298, 5.931], [5.634, 7.336, 8.611], [5.306, 4.014, 11.622], [6.863, 6.361, 9.061], [9.938, 9.164, 13.475], [8.092, 10.269, 8.007], [0.619, 5.64, 6.066], [5.047, 8.003, 9.934], [3.835, 1.949, 5.441], [0.667, 4.243, 6.897], [4.625, 6.351, 7.785], [8.202, 0.136, 6.413], [4.425, 3.103, 7.682], [7.179, 9.641, 5.601], [0.771, 4.534, 8.495], [8.822, 2.155, 8.641], [4.677, 1.736, 8.52], [5.661, 4.169, 10.011], [8.435, 2.931, 7.274], [2.707, 9.174, 9.707], [6.683, 4.443, 12.389], [2.898, 6.081, 11.637], [4.019, 1.234, 11.384], [1.352, 7.004, 6.527], [7.817, 1.752, 6.29], [5.42, 7.312, 5.439], [9.778, 3.491, 6.574], [0.872, 9.968, 13.439], [3.579, 0.453, 6.084], [8.454, 2.544, 12.278], [2.006, 3.444, 6.464], [3.908, 8.776, 10.762], [9.753, 10.49, 5.932], [1.272, 7.04, 8.16], [3.36, 7.649, 11.809], [5.799, 8.831, 6.005], [4.536, 10.164, 11.346], [2.869, 7.014, 5.978], [2.64, 1.102, 12.168], [7.788, 0.97, 9.056], [6.238, 1.427, 8.844], [0.658, 9.84, 6.428], [8.217, 4.378, 10.28], [2.009, 0.063, 5.874], [10.481, 6.304, 10.398], [0.725, 9.852, 8.038], [8.128, 0.606, 10.572], [8.863, 10.268, 12.883], [3.978, 0.544, 7.662], [3.627, 3.347, 6.286], [10.43, 6.286, 12.046], [0.128, 9.223, 10.616], [5.976, 8.555, 7.598], [4.214, 4.76, 5.687], [7.401, 4.099, 7.797], [1.487, 5.863, 12.445], [10.015, 7.68, 12.767], [3.794, 1.741, 9.867], [8.213, 4.104, 11.892], [1.108, 5.886, 9.322], [8.995, 1.046, 11.872], [4.076, 5.024, 12.008], [1.129, 9.332, 9.488], [9.356, 5.117, 12.467], [4.566, 9.791, 5.523], [4.319, 6.324, 6.183], [0.094, 1.35, 11.757], [2.535, 5.796, 10.07], [7.528, 5.276, 21.599], [10.115, 3.523, 22.698], [4.865, 10.526, 22.691], [10.944, 10.501, 18.95], [10.117, 10.523, 22.695], [8.968, 1.777, 23.123], [6.119, 7.024, 21.115], [3.397, 7.025, 21.31], [2.281, 5.276, 21.602], [6.224, 6.904, 19.007], [7.303, 5.106, 19.46], [5.781, 3.635, 19.068], [10.114, 7.022, 22.697], [6.159, 5.279, 23.074], [1.814, 10.565, 17.456], [2.114, 5.154, 19.263], [0.908, 8.778, 23.064], [6.917, 8.844, 19.4], [4.724, 4.076, 14.826], [2.281, 8.776, 21.594], [2.06, 7.08, 17.485], [8.967, 5.276, 23.126], [4.405, 1.368, 16.006], [0.908, 5.272, 23.072], [5.963, 5.549, 17.306], [1.984, 1.796, 19.491], [3.048, 8.887, 17.618], [10.989, 3.606, 19.019], [9.324, 2.032, 15.725], [7.53, 8.771, 21.596], [4.461, 7.49, 18.194], [3.394, 3.528, 21.314], [7.314, 1.834, 19.427], [4.356, 10.28, 18.139], [9.957, 1.84, 19.001], [0.87, 3.518, 21.116], [3.233, 1.713, 17.915], [8.649, 7.022, 21.304], [4.759, 5.303, 19.541], [6.115, 3.534, 21.114], [7.531, 1.776, 21.596], [3.394, 10.527, 21.302], [11.1, 6.969, 19.017], [6.157, 1.778, 23.063], [8.914, 8.6, 16.86], [6.07, 10.724, 19.058], [8.968, 8.769, 23.123], [9.332, 10.46, 17.503], [8.644, 3.528, 21.309], [3.718, 8.78, 23.121], [10.109, 5.35, 19.365], [4.865, 3.528, 22.7], [2.022, 8.806, 19.453], [2.279, 1.776, 21.596], [1.46, 2.982, 17.217], [3.718, 1.774, 23.122], [10.288, 6.913, 16.841], [0.867, 10.527, 21.11], [6.159, 8.776, 23.067], [8.488, 1.821, 17.495], [10.916, 3.038, 15.486], [3.717, 5.279, 23.131], [4.866, 7.026, 22.7], [3.594, 5.572, 17.9], [6.117, 10.522, 21.107], [6.89, 8.79, 16.352], [1.627, 7.552, 14.676], [2.691, 5.313, 16.003], [0.874, 7.021, 21.117], [10.736, 4.972, 14.944], [0.908, 1.771, 23.07], [8.641, 10.523, 21.314], [5.995, 10.256, 14.219], [4.747, 1.861, 19.311], [9.253, 3.929, 17.508], [6.869, 3.307, 17.185], [9.997, 8.624, 18.856], [8.006, 6.911, 17.794], [6.698, 11.195, 17.13], [6.679, 2.322, 14.648], [1.26, 2.027, 14.1], [5.635, 10.006, 15.823], [7.848, 5.177, 17.124], [1.208, 6.31, 15.717], [4.094, 9.076, 15.815], [8.01, 5.327, 15.47], [5.507, 2.882, 15.708], [4.185, 3.563, 17.584]]}, "run_times": ["melt and quench of 2 cells with the learned potential PET-MAD, 64 runs (160 atoms): 2,015 to 5,347 s each on 4 vCPUs (AMD EPYC, Intel Xeon).", "r²SCAN relaxation, 128 runs (160 atoms): 120 to 696 s each on 16 vCPUs (AMD EPYC, Intel Xeon).", "HSE06 single point, 4 runs (160 atoms): 704 to 788 s each on 16 vCPUs (AMD EPYC, Intel Xeon)."]}